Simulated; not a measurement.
{"formula": "URh2Si2", "space_group": "I4/mmm", "property": "electric field gradients and quadrupole couplings", "method": {"name": "r²SCAN", "program": "dft", "known_error": "In our tests on 74 crystals, none a known magnet or with a U, 83 quadrupole couplings lay typically 10% from the measured ones, but small ones can be far off, and in four salts with nearly degenerate d orbitals Fe's Mössbauer splittings were mostly 1.6 to 3 times too large."}, "notes": ["The gradients are for atoms at rest. Vzz is the tensor's principal value of largest size.", "Spin–orbit coupling is left out, which can move the gradients at and beside U. In our tests it moved some heavy elements' by next to nothing, and Bi's in Bi₂Se₃ by over half.", "The gradients are those of the magnetic state, whose order, uneven filling of the orbitals or slight distortion can give a site a gradient or an asymmetry that the structure's symmetry forbids. Where it makes a site's atoms differ, the largest is given.", "The remaining notes are on the crystal's structure and ground state.", "A partly filled 5f shell has several states in r²SCAN, and a calculation can end in one that is up to 0.1 eV per atom above the lowest, with another gap and another ranking of the magnetic orders. In our tests, r²SCAN's volumes for metals with moments on uranium ran from 4% too small to 7% too large.", "DFT can miss strong correlation in the 5f bands of uranium, so the real states at the Fermi level may be quite different.", "r²SCAN can give a metal moments that are too large, or that the real one lacks, and can choose the wrong order."], "caution": "Some of these results are doubtful; see the notes after them.", "structure": {"cell": {"a": 4.057, "c": 9.979}, "sites": [["U", "2a", 0, 0, 0], ["Rh", "4d", 0, 0.5, 0.25], ["Si", "4e", 0, 0, 0.3796]], "relaxed_in": "r²SCAN", "starting_structure": "a measured one from the Crystallography Open Database"}, "values": {"sites": {"U": {"Vzz_1e21_V_per_m2": null}, "Rh": {"Vzz_1e21_V_per_m2": -3.49, "asymmetry": 0.0, "Vzz_axis": "along c"}, "Si": {"Vzz_1e21_V_per_m2": 1.14, "asymmetry": 0.0}}}, "ground_state": {"method": "r²SCAN", "program": "dft", "energy_above_hull_meV_per_atom": 0, "magnetic_order": "antiferromagnetic"}, "notes_on_the_results": {"notes": ["In 10²¹ V/m², Vzz comes out as −11.7 (asymmetry 0.00) at U. That isn't given as a value, since the f shell may be partly filled, and this calculation can't be relied on for which of its orbitals are filled.", "By Löwdin's projections, Rh's d orbitals hold 8.31 electrons, and dxy + dx²−y² − (dxz + dyz)/2 − dz² is −0.05, with z along the axis of Vzz. These counts move charge from anions to cations, so they compare only between sites with like neighbours, and to about 0.03 electron. A positive imbalance makes Vzz more positive, but uneven p orbitals, which aren't counted, often outweigh it.", "At Si, a coarser mesh of k-points may change the gradient by up to a quarter, or by 0.04 × 10²¹ V/m² where it is small.", "The remaining notes are on the crystal's structure and ground state.", "Learned potentials relaxed some other structures of this formula and put them higher, and DFT didn't calculate them, so one may still be lower.", "The ground state's moments on uranium are the spins alone, without the orbital moments that spin–orbit coupling brings. The real moments on uranium, and their order, may be quite different, and in many such metals they vanish."]}, "run_times": {"this_property": ["r²SCAN single point with electric field gradients, 2 runs (10 atoms, spin-polarised): 51 s (1,152 k-points) and 77 s (2,352 k-points) on 16 vCPUs (AMD EPYC).", "r²SCAN single point (10 atoms, 576 k-points, spin-polarised): 30 s on 16 vCPUs (AMD EPYC).", "Together these used 42 vCPU-minutes."]}}